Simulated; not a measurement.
{"material": "amorphous Zn₀.₆Ho₀.₄O₁.₂ on monolayer MoSe₂", "family": "amorphous insulators on monolayer channels", "design": {"channel": "MoSe2", "host": "Zn", "guest": "Ho", "share": 0.4, "nitrogen": 0}, "what": "one periodic stack of amorphous Zn₀.₆Ho₀.₄O₁.₂ and monolayer MoSe₂, with two interfaces", "formula": "Ho26Mo12Zn39H8O82Se24", "method": "A stack is periodic, with one perfect trigonal prismatic sheet of 12 formula units between the two faces of a film of the insulator. The film was melted and quenched alone by the learned potential PET-MAD, with every mass set to 25 u, and four hydrogens on each face, which extra anions balance (two H₂O in an oxide). Restraints kept it within 21 Å, the anions apart, and each hydrogen on an anion near its face. That potential, with D3's dispersion, laid the sheet on the film and set the stack's height. Then r²SCAN+rVV10 relaxed its atoms for up to about eight steps at Γ, and r²SCAN at one other k-point lined up the sheet and the film's middle by the potentials at their atoms. The insulator's edges are medians over 6 cells of the glass alone, which PET-MAD quenched and r²SCAN relaxed. They are from PBE0 with 1/ε∞ of exact exchange, in one snapshot of PET-MAD's zero-point and 300 K vibrations. The sheet is cut from the 2H crystal, as r²SCAN+rVV10 relaxes that. Its edges are the free sheet's in HSE06, each moved as spin–orbit coupling moves r²SCAN's. The code is our DFT code, but for the crystal, the spin–orbit shifts and the glass's ε∞, which are VASP's.", "check_against_measurements": {"summary": "This method failed its check, against 20 barriers for holes by photoemission on MoS₂ and WS₂ of one or more layers. A change of insulator was 1.31 eV off (root mean square), where 0.5 was allowed and predicting no change gives 1.28. The values were 1.0 eV off, and the worst, one each of TiO₂ and ZnO, 2.5 eV. Three changes of channel on silica were 0.95 eV off, against 0.57. Six conduction edges by internal photoemission were from 0.4 eV too low to 1.4 eV too high. These figures are from before hydrogen was tethered to the anions in the melt. The channel's gap, which the barrier for electrons subtracts, is unchecked, as are the density, the permittivity and the bonds.", "properties": {}}, "known_limit": "Where our DFT code holds a lanthanide's 4f shell in the core, it uses pslibrary's PAW files with an added f projector. That projector was set by agreement with VASP, so a repeat in VASP isn't wholly independent.", "caveats": ["The barriers rest on the dipoles of the film's faces, which the potential and the assumed amount of hydrogen set, and the standard errors leave that out. The potential feels no long-range field, and nothing keeps a film unpolarised. So a stack's barriers are for the film's middle, between faces whose own can differ by 2 eV. An insulator that is grown on a sheet may meet it quite differently, and its screening of the sheet's gap isn't included.", "A stack has a gap if r²SCAN gives it over 0.3 eV at its one k-point. The others are averaged in, and the mean is unsound if they are the majority.", "The learned potential treated Ho as Y. DFT has Ho with its 4f shell in the core, so the edges leave out any 4f levels.", "By our own rule, a cell is partly crystallised if its cations' strongest Bragg peak is over half a perfect crystal's. Glassy ones have 0.15 to 0.4 of it, and some lie between.", "The hybrid's gaps of these glasses can miss those of real films by about 2 eV either way. Silica's is 9.9 eV against a measured 8.9 (Afanas'ev and Stesmans, 2000).", "The quick quench leaves defects in some films, such as molecules of water, or silicon with under four anions."], "this_stack": {"electron_barrier_ev": 1.48, "hole_barrier_ev": 0.868, "r2scan_gap_at_one_k_point_ev": 1.394}, "mean_of_all_stacks": {"electron_barrier_ev": 1.346, "hole_barrier_ev": 1.004, "percent_with_a_gap": 100.0}, "partly_crystallised": false, "strongest_bragg_peak_of_the_cations": 0.213, "closest_pair_across_without_hydrogen": {"atoms": "Se–O", "angstrom": 3.01}, "hydrogens_on_no_anion": 0, "oxygens_with_two_or_more_hydrogens": 0, "quench_ps": 15.6, "structure_from_learned_potential": {"lattice_angstrom": [[11.46, 0.0, 0.0], [-5.73, 9.924, 0.0], [0.0, 0.0, 27.213]], "sites_fractional": [["Mo", 0.1715, 0.6697, 0.0595], ["Se", 0.8372, 0.3363, 0.9972], ["Se", 0.8398, 0.3354, 0.1195], ["Mo", 0.3409, 0.0053, 0.0605], ["Se", 0.0065, 0.6702, 0.9985], ["Se", 0.0056, 0.6681, 0.121], ["Mo", 0.1719, 0.1689, 0.0573], ["Se", 0.8409, 0.8357, 0.9984], ["Se", 0.8384, 0.8363, 0.1202], ["Mo", 0.3407, 0.5052, 0.0565], ["Se", 0.0045, 0.1674, 0.9966], ["Se", 0.0072, 0.1708, 0.1186], ["Mo", 0.5088, 0.837, 0.0599], ["Se", 0.1716, 0.5054, 0.9968], ["Se", 0.1701, 0.498, 0.1166], ["Mo", 0.5081, 0.337, 0.0578], ["Se", 0.1722, 0.9976, 0.9993], ["Se", 0.1726, 0.0063, 0.1204], ["Mo", 0.6736, 0.6704, 0.0591], ["Se", 0.3414, 0.3376, 0.9965], ["Se", 0.3395, 0.3382, 0.116], ["Mo", 0.8399, 0.0027, 0.0588], ["Se", 0.5093, 0.6736, 0.9972], ["Se", 0.5049, 0.667, 0.1194], ["Mo", 0.6727, 0.1706, 0.0587], ["Se", 0.3418, 0.8383, 0.0006], ["Se", 0.3404, 0.8367, 0.1207], ["Mo", 0.8403, 0.5029, 0.0593], ["Se", 0.5049, 0.168, 0.9979], ["Se", 0.5079, 0.1733, 0.1202], ["Mo", 0.0053, 0.8347, 0.0602], ["Se", 0.6757, 0.5056, 0.9984], ["Se", 0.6723, 0.5024, 0.1197], ["Mo", 0.0032, 0.334, 0.0571], ["Se", 0.6728, 0.0027, 0.9984], ["Se", 0.675, 0.0052, 0.1199], ["Zn", 0.9744, 0.5002, 0.3785], ["Zn", 0.618, 0.9578, 0.6506], ["O", 0.3882, 0.6985, 0.4282], ["Ho", 0.8226, 0.1946, 0.4179], ["O", 0.3285, 0.3156, 0.2202], ["Zn", 0.2367, 0.0221, 0.6619], ["O", 0.4641, 0.2227, 0.5411], ["O", 0.4113, 0.1213, 0.6337], ["O", 0.7434, 0.789, 0.3173], ["O", 0.9231, 0.6444, 0.8643], ["Ho", 0.3431, 0.859, 0.7413], ["Ho", 0.2024, 0.4895, 0.4441], ["O", 0.4775, 0.4206, 0.4803], ["Zn", 0.6548, 0.3154, 0.3759], ["Ho", 0.729, 0.9556, 0.5458], ["O", 0.5532, 0.7517, 0.5297], ["Zn", 0.2314, 0.8117, 0.5202], ["Zn", 0.9905, 0.8329, 0.5309], ["Zn", 0.0875, 0.5302, 0.6984], ["O", 0.6175, 0.4637, 0.3676], ["O", 0.5214, 0.1268, 0.3518], ["Ho", 0.4644, 0.338, 0.6152], ["O", 0.1737, 0.8226, 0.7944], ["Zn", 0.9743, 0.0918, 0.7132], ["Zn", 0.2624, 0.4602, 0.3391], ["Zn", 0.1124, 0.8088, 0.3252], ["Ho", 0.1532, 0.1298, 0.376], ["O", 0.8994, 0.4194, 0.6854], ["Zn", 0.7531, 0.367, 0.2676], ["O", 0.2393, 0.6171, 0.7391], ["Ho", 0.2169, 0.9739, 0.8569], ["O", 0.5816, 0.6912, 0.7442], ["O", 0.9515, 0.4567, 0.7989], ["Zn", 0.0751, 0.0908, 0.5836], ["O", 0.4507, 0.8194, 0.3196], ["O", 0.8233, 0.8347, 0.5171], ["Ho", 0.7543, 0.4637, 0.8182], ["Zn", 0.4564, 0.0539, 0.5699], ["O", 0.0183, 0.2603, 0.6811], ["O", 0.7139, 0.7845, 0.8351], ["Zn", 0.4148, 0.7627, 0.4962], ["O", 0.9197, 0.1178, 0.5849], ["Zn", 0.7364, 0.6835, 0.7247], ["Zn", 0.3054, 0.7399, 0.3699], ["O", 0.5436, 0.433, 0.7965], ["O", 0.637, 0.9858, 0.4047], ["O", 0.7114, 0.1267, 0.6897], ["Ho", 0.7055, 0.91, 0.7784], ["Zn", 0.5287, 0.1036, 0.7989], ["Ho", 0.7888, 0.6917, 0.3767], ["Zn", 0.5832, 0.8055, 0.4155], ["O", 0.4514, 0.8238, 0.6794], ["O", 0.3132, 0.2176, 0.3165], ["Ho", 0.2912, 0.2304, 0.5014], ["Zn", 0.5974, 0.3301, 0.4895], ["O", 0.44, 0.5421, 0.2991], ["O", 0.6878, 0.2667, 0.7842], ["O", 0.375, 0.6029, 0.6196], ["O", 0.9328, 0.6631, 0.5647], ["O", 0.2909, 0.1274, 0.4336], ["O", 0.9745, 0.911, 0.4105], ["Zn", 0.3278, 0.7527, 0.6237], ["O", 0.5334, 0.938, 0.7877], ["Zn", 0.9404, 0.9799, 0.469], ["O", 0.1727, 0.8444, 0.6938], ["Zn", 0.4495, 0.15, 0.2928], ["Ho", 0.1932, 0.4722, 0.5743], ["O", 0.2539, 0.2679, 0.8033], ["O", 0.9072, 0.1192, 0.7806], ["O", 0.7172, 0.0813, 0.2834], ["O", 0.8566, 0.9005, 0.7179], ["Ho", 0.195, 0.1033, 0.2532], ["O", 0.17, 0.3421, 0.5056], ["O", 0.2524, 0.874, 0.3835], ["O", 0.6389, 0.0661, 0.589], ["O", 0.2881, 0.6185, 0.2189], ["O", 0.1646, 0.55, 0.3677], ["O", 0.9782, 0.4137, 0.4465], ["O", 0.4004, 0.1388, 0.8328], ["Zn", 0.5917, 0.0054, 0.3375], ["O", 0.2387, 0.2735, 0.597], ["Ho", 0.3909, 0.2621, 0.7485], ["O", 0.0971, 0.0347, 0.5178], ["O", 0.917, 0.3947, 0.2524], ["Zn", 0.9795, 0.2411, 0.5221], ["Zn", 0.4835, 0.4684, 0.4127], ["O", 0.1616, 0.1042, 0.7106], ["Zn", 0.8586, 0.8517, 0.6438], ["O", 0.0456, 0.9337, 0.6219], ["Zn", 0.8703, 0.7684, 0.8407], ["O", 0.2238, 0.1456, 0.9006], ["Ho", 0.3623, 0.8374, 0.2489], ["Ho", 0.058, 0.7349, 0.6262], ["Ho", 0.4285, 0.0446, 0.4263], ["O", 0.9952, 0.0956, 0.2594], ["O", 0.6993, 0.8506, 0.6224], ["O", 0.5814, 0.3324, 0.2689], ["O", 0.0732, 0.754, 0.4829], ["O", 0.6346, 0.6764, 0.4273], ["Ho", 0.9404, 0.236, 0.2965], ["O", 0.2714, 0.8605, 0.5883], ["Ho", 0.0904, 0.6373, 0.8357], ["O", 0.7587, 0.5059, 0.4838], ["O", 0.9821, 0.1802, 0.371], ["Zn", 0.9011, 0.9383, 0.2963], ["O", 0.846, 0.6624, 0.773], ["O", 0.1497, 0.3985, 0.2812], ["Zn", 0.7804, 0.4914, 0.6783], ["O", 0.9654, 0.6645, 0.3706], ["O", 0.5665, 0.84, 0.2336], ["Zn", 0.5661, 0.6093, 0.8141], ["O", 0.8615, 0.6833, 0.6728], ["O", 0.6025, 0.3546, 0.6776], ["Zn", 0.1908, 0.2705, 0.6677], ["Ho", 0.8608, 0.2792, 0.7523], ["O", 0.8268, 0.3278, 0.3529], ["Zn", 0.5584, 0.1644, 0.6844], ["O", 0.4181, 0.0816, 0.7346], ["O", 0.416, 0.9371, 0.4985], ["O", 0.1639, 0.7208, 0.2788], ["Zn", 0.074, 0.1362, 0.8065], ["Zn", 0.0861, 0.8269, 0.4195], ["Ho", 0.8538, 0.241, 0.626], ["Ho", 0.3975, 0.5995, 0.7011], ["O", 0.4276, 0.5358, 0.8661], ["Ho", 0.6589, 0.6176, 0.508], ["O", 0.139, 0.5924, 0.631], ["Zn", 0.4886, 0.4024, 0.3102], ["Ho", 0.0286, 0.8524, 0.7448], ["O", 0.3345, 0.0145, 0.2473], ["O", 0.8576, 0.0934, 0.4819], ["O", 0.5904, 0.5355, 0.5833], ["O", 0.032, 0.9505, 0.8189], ["Zn", 0.3138, 0.4686, 0.2413], ["O", 0.2211, 0.6157, 0.5161], ["Ho", 0.9472, 0.5332, 0.508], ["O", 0.2309, 0.8006, 0.8896], ["O", 0.6229, 0.3905, 0.886], ["O", 0.6355, 0.2278, 0.4418], ["O", 0.963, 0.379, 0.5615], ["Zn", 0.0943, 0.5369, 0.2674], ["Zn", 0.5559, 0.6779, 0.5968], ["O", 0.0803, 0.9566, 0.3145], ["Zn", 0.5624, 0.7372, 0.2941], ["Ho", 0.4057, 0.3256, 0.8646], ["O", 0.2882, 0.3824, 0.3981], ["O", 0.371, 0.3936, 0.6898], ["H", 0.2515, 0.598, 0.186], ["H", 0.5886, 0.8131, 0.2031], ["H", 0.6876, 0.0107, 0.2586], ["H", 0.4216, 0.3374, 0.2176], ["H", 0.1617, 0.1429, 0.9249], ["H", 0.2651, 0.7987, 0.9217], ["H", 0.6609, 0.3998, 0.9182], ["H", 0.4548, 0.6009, 0.8922]]}, "structure_after_r2scan": {"lattice_angstrom": [[11.46, 0.0, 0.0], [-5.73, 9.924, 0.0], [0.0, 0.0, 27.213]], "sites_fractional": [["Mo", 0.2375, 0.6514, 0.0572], ["Se", 0.9041, 0.3186, 0.9959], ["Se", 0.9044, 0.3176, 0.1185], ["Mo", 0.4049, 0.9861, 0.0566], ["Se", 0.0713, 0.6512, 0.9959], ["Se", 0.0718, 0.6518, 0.1187], ["Mo", 0.2384, 0.1523, 0.0561], ["Se", 0.9046, 0.8182, 0.9959], ["Se", 0.9049, 0.8182, 0.1185], ["Mo", 0.4056, 0.4853, 0.0564], ["Se", 0.0691, 0.1509, 0.9965], ["Se", 0.0722, 0.1515, 0.1182], ["Mo", 0.5715, 0.8189, 0.0574], ["Se", 0.2373, 0.4848, 0.9956], ["Se", 0.2377, 0.4827, 0.1171], ["Mo", 0.5732, 0.3184, 0.0559], ["Se", 0.2372, 0.9846, 0.9956], ["Se", 0.238, 0.9863, 0.1177], ["Mo", 0.7383, 0.6522, 0.0573], ["Se", 0.4063, 0.3194, 0.9949], ["Se", 0.4076, 0.3182, 0.1162], ["Mo", 0.9041, 0.9843, 0.0574], ["Se", 0.5724, 0.653, 0.9959], ["Se", 0.5706, 0.651, 0.1183], ["Mo", 0.7378, 0.1514, 0.057], ["Se", 0.4047, 0.818, 0.9962], ["Se", 0.4039, 0.8199, 0.1181], ["Mo", 0.9058, 0.4853, 0.0575], ["Se", 0.572, 0.1511, 0.9951], ["Se", 0.5714, 0.1523, 0.1179], ["Mo", 0.0712, 0.8178, 0.057], ["Se", 0.7413, 0.4874, 0.9965], ["Se", 0.7377, 0.4843, 0.1182], ["Mo", 0.0703, 0.3175, 0.0569], ["Se", 0.7378, 0.9845, 0.9961], ["Se", 0.7385, 0.9857, 0.1185], ["Zn", 0.9544, 0.4987, 0.3833], ["Zn", 0.6018, 0.9653, 0.6475], ["O", 0.3713, 0.6997, 0.4316], ["Ho", 0.8075, 0.1936, 0.4195], ["O", 0.2974, 0.3163, 0.2167], ["Zn", 0.2061, 0.9616, 0.6363], ["O", 0.4466, 0.234, 0.5386], ["O", 0.3863, 0.104, 0.6249], ["O", 0.7299, 0.7856, 0.3195], ["O", 0.927, 0.6481, 0.8546], ["Ho", 0.3373, 0.882, 0.7402], ["Ho", 0.1872, 0.494, 0.4471], ["O", 0.4684, 0.4319, 0.4806], ["Zn", 0.6332, 0.3154, 0.3802], ["Ho", 0.7233, 0.9631, 0.5453], ["O", 0.5486, 0.7614, 0.5269], ["Zn", 0.2108, 0.8106, 0.5256], ["Zn", 0.9754, 0.8293, 0.5469], ["Zn", 0.0815, 0.5418, 0.7193], ["O", 0.6045, 0.4696, 0.3701], ["O", 0.5011, 0.1247, 0.356], ["Ho", 0.4294, 0.3316, 0.6104], ["O", 0.1688, 0.849, 0.7907], ["Zn", 0.9337, 0.0903, 0.7075], ["Zn", 0.2463, 0.4509, 0.3423], ["Zn", 0.1008, 0.8135, 0.3302], ["Ho", 0.1318, 0.123, 0.3767], ["O", 0.8573, 0.4318, 0.6701], ["Zn", 0.7418, 0.3614, 0.2818], ["O", 0.2517, 0.6558, 0.7554], ["Ho", 0.2112, 0.9859, 0.8557], ["O", 0.5619, 0.7003, 0.7437], ["O", 0.9651, 0.4844, 0.7746], ["Zn", 0.062, 0.1017, 0.5839], ["O", 0.4355, 0.8203, 0.3229], ["O", 0.8176, 0.838, 0.5229], ["Ho", 0.7519, 0.487, 0.8103], ["Zn", 0.4668, 0.0785, 0.5617], ["O", 0.9808, 0.2627, 0.6794], ["O", 0.7072, 0.7886, 0.8333], ["Zn", 0.396, 0.7616, 0.501], ["O", 0.9071, 0.1287, 0.5837], ["Zn", 0.7178, 0.691, 0.7244], ["Zn", 0.2901, 0.7395, 0.3731], ["O", 0.5387, 0.443, 0.7909], ["O", 0.6195, 0.9897, 0.4088], ["O", 0.6838, 0.1381, 0.6844], ["Ho", 0.693, 0.9154, 0.7785], ["Zn", 0.5266, 0.123, 0.797], ["Ho", 0.7759, 0.6947, 0.3802], ["Zn", 0.5682, 0.8101, 0.4215], ["O", 0.4323, 0.837, 0.6773], ["O", 0.2948, 0.2212, 0.3175], ["Ho", 0.2778, 0.2396, 0.4957], ["Zn", 0.5866, 0.3442, 0.4877], ["O", 0.4232, 0.5407, 0.3005], ["O", 0.6903, 0.2864, 0.7855], ["O", 0.3648, 0.6175, 0.6173], ["O", 0.9097, 0.6421, 0.5715], ["O", 0.2778, 0.1297, 0.4318], ["O", 0.9622, 0.9136, 0.4122], ["Zn", 0.2993, 0.7468, 0.6264], ["O", 0.5292, 0.956, 0.7833], ["Zn", 0.9374, 0.978, 0.4743], ["O", 0.1397, 0.8291, 0.6914], ["Zn", 0.4289, 0.1467, 0.2969], ["Ho", 0.1803, 0.4701, 0.5784], ["O", 0.2518, 0.275, 0.8049], ["O", 0.8846, 0.128, 0.7762], ["O", 0.7038, 0.0821, 0.2873], ["O", 0.8334, 0.9012, 0.7155], ["Ho", 0.1821, 0.1084, 0.2554], ["O", 0.1625, 0.3518, 0.5074], ["O", 0.237, 0.8726, 0.3893], ["O", 0.6344, 0.0798, 0.5837], ["O", 0.2807, 0.6291, 0.2174], ["O", 0.1468, 0.5484, 0.3677], ["O", 0.9633, 0.4134, 0.4485], ["O", 0.4037, 0.1442, 0.8388], ["Zn", 0.5752, 0.0063, 0.341], ["O", 0.216, 0.2861, 0.6015], ["Ho", 0.3797, 0.2836, 0.7436], ["O", 0.0952, 0.0491, 0.5194], ["O", 0.9075, 0.399, 0.261], ["Zn", 0.969, 0.2495, 0.5215], ["Zn", 0.4707, 0.4811, 0.4136], ["O", 0.1211, 0.1145, 0.7184], ["Zn", 0.8378, 0.8477, 0.642], ["O", 0.0212, 0.9297, 0.6159], ["Zn", 0.8712, 0.78, 0.8358], ["O", 0.2299, 0.1576, 0.9025], ["Ho", 0.347, 0.8367, 0.2535], ["Ho", 0.9974, 0.6576, 0.6394], ["Ho", 0.4113, 0.0442, 0.4299], ["O", 0.9805, 0.0938, 0.261], ["O", 0.6841, 0.8607, 0.6206], ["O", 0.5693, 0.3286, 0.2753], ["O", 0.0515, 0.7591, 0.4897], ["O", 0.6238, 0.6832, 0.4299], ["Ho", 0.9274, 0.2321, 0.2976], ["O", 0.1955, 0.8093, 0.5952], ["Ho", 0.1028, 0.6586, 0.8235], ["O", 0.7501, 0.5185, 0.4823], ["O", 0.9653, 0.1805, 0.3715], ["Zn", 0.8859, 0.9349, 0.2975], ["O", 0.8468, 0.6867, 0.7679], ["O", 0.1365, 0.397, 0.2843], ["Zn", 0.7187, 0.4787, 0.6699], ["O", 0.9517, 0.6663, 0.3749], ["O", 0.5493, 0.8378, 0.2368], ["Zn", 0.5523, 0.6158, 0.8125], ["O", 0.8116, 0.6712, 0.667], ["O", 0.5422, 0.3425, 0.677], ["Zn", 0.1603, 0.2756, 0.6727], ["Ho", 0.8365, 0.2803, 0.7416], ["O", 0.8048, 0.3273, 0.3558], ["Zn", 0.5224, 0.158, 0.6794], ["O", 0.4017, 0.0994, 0.7356], ["O", 0.394, 0.9403, 0.505], ["O", 0.1528, 0.7232, 0.2844], ["Zn", 0.0678, 0.1491, 0.7942], ["Zn", 0.0692, 0.825, 0.4251], ["Ho", 0.8333, 0.2524, 0.6215], ["Ho", 0.3752, 0.6163, 0.7021], ["O", 0.423, 0.5392, 0.8672], ["Ho", 0.6476, 0.6244, 0.5097], ["O", 0.1368, 0.5676, 0.6529], ["Zn", 0.4785, 0.4067, 0.3116], ["Ho", 0.0273, 0.8854, 0.7418], ["O", 0.3152, 0.0128, 0.2503], ["O", 0.8505, 0.0968, 0.4816], ["O", 0.5629, 0.5307, 0.5824], ["O", 0.0266, 0.9666, 0.8187], ["Zn", 0.2955, 0.4743, 0.2423], ["O", 0.206, 0.6171, 0.519], ["Ho", 0.9346, 0.5398, 0.5093], ["O", 0.2267, 0.808, 0.8839], ["O", 0.6306, 0.4304, 0.8799], ["O", 0.6182, 0.2274, 0.4452], ["O", 0.9573, 0.3936, 0.5618], ["Zn", 0.0781, 0.5362, 0.286], ["Zn", 0.5436, 0.6848, 0.5961], ["O", 0.0678, 0.9598, 0.3167], ["Zn", 0.5477, 0.7364, 0.2976], ["Ho", 0.4063, 0.3312, 0.8618], ["O", 0.2718, 0.3838, 0.4034], ["O", 0.3373, 0.4095, 0.6933], ["H", 0.2009, 0.5908, 0.197], ["H", 0.564, 0.8055, 0.2062], ["H", 0.6731, 0.0128, 0.2619], ["H", 0.3896, 0.3387, 0.2112], ["H", 0.1509, 0.1634, 0.9098], ["H", 0.2935, 0.8133, 0.9066], ["H", 0.6811, 0.4581, 0.91], ["H", 0.4625, 0.6031, 0.8936]]}, "definitions": "The barrier for holes is the channel's valence edge less the insulator's, and that for electrons is the insulator's conduction edge less the channel's. By our own rule, the glass's valence edge passes over one filled level for every 20 anions, which in oxides usually puts it 0.2 to 0.7 eV under the highest, and with nitrogen can put it further. Its conduction edge passes over up to as many empty levels that are spread over fewer than ten atoms.", "run_times": ["r²SCAN and HSE06 on the channel in our DFT code, 2 runs (3 to 12 atoms): 10 to 58 s each on 16 vCPUs (AMD EPYC).", "melt, quench and vibrations of the glass with PET-MAD, 6 runs (121 atoms): 2,553 to 4,402 s each on 4 vCPUs (AMD EPYC).", "r²SCAN relaxation of the glass in our DFT code, 6 runs (121 atoms): 184 to 1,174 s each on 16 vCPUs (AMD EPYC, Intel Xeon).", "levels of the glass in our DFT code, once with HSE06 and twice with dielectric-dependent PBE0, 6 runs (121 atoms): 358 to 782 s each on 16 vCPUs (AMD EPYC, Intel Xeon).", "melt and quench of the film with PET-MAD, 16 runs (155 atoms): 1,091 to 3,408 s each on 4 vCPUs (AMD EPYC, Intel Xeon).", "relaxation of the sheet on the film with PET-MAD and D3, 16 runs (191 atoms): 357 to 1,257 s each on 4 vCPUs (AMD EPYC).", "r²SCAN+rVV10 relaxation of the stack in our DFT code, 15 runs (191 atoms): 108 to 207 s each on 16 vCPUs (AMD EPYC, Intel Xeon).", "r²SCAN+rVV10 relaxation of the stack in our DFT code, with no result as it stopped with an error, 2 runs: 289 to 311 s each on 16 vCPUs (AMD EPYC)."]}